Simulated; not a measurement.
{"formula": "CaMg2Au4", "space_group": "I4/mmm", "property": "relaxed structure and formation energy", "method": {"name": "r²SCAN", "program": "dft", "known_error": "On alloys and other crystals with few anions or none in our tests, it missed measured formation enthalpies by 0.05 eV per atom and volumes by 1.5% on average. Its competing phases and elements may have used any of our builds. Put on one zero, their energies agreed within 0.13 meV per atom in nine of ten, but about one magnetic run in fifty ended in another state."}, "notes": ["A learned potential took the relaxation's first steps, and DFT finished it. No distortion of lower symmetry was looked for, except any that an order of spins or orbitals brings, so the crystal may be unstable against one.", "The values with spin–orbit coupling rest on a further run, with no atom moved. All the others leave it out.", "The hull is built from a list of measured and predicted phases of these elements, in the same method. Most of those were relaxed by a learned potential and then loosely by DFT, which in a few left the potential's cell as it was.", "In our tests the cohesive energies of 22 transition metals missed by 0.4 eV per atom on average, and a compound carries its elements' errors in proportion.", "The states at the Fermi level are averaged over about 0.1 eV.", "The formation energy is relative to fcc Ca, hcp Mg and fcc Au.", "Our list of phases has no other structure of this formula, so none was compared."], "values": {"formation_energy_eV_per_atom": -0.671, "energy_above_hull_meV_per_atom": 5, "cohesive_energy_eV_per_atom": 3.41, "band_gap_eV": 0.0, "states_at_fermi_level_per_eV_per_atom": 0.27, "unenhanced_sommerfeld_coefficient_mJ_per_K2_per_mol_of_atoms": 0.63, "density_g_per_cm3": 10.62, "volume_Å3_per_atom": 19.58, "magnetic_order": "none", "formation_energy_with_spin_orbit_eV_per_atom": -0.675, "band_gap_with_spin_orbit_eV": 0.0, "states_at_fermi_level_with_spin_orbit_per_eV_per_atom": 0.25, "dimensions_of_bonding": 3, "is_polar": false, "nearest_neighbours_Å": {"Mg–Mg": 2.8, "Au–Au": 2.81, "Ca–Au": 2.97}, "neighbours": {"Ca": "12 Au (4 at 2.97 and 8 at 3.43 Å)", "Mg": "2 Mg at 2.80 Å and 8 Au at 2.89 Å", "Au": "4 Au (2 at 2.81 and 2 at 2.96 Å), 4 Mg at 2.89 Å and 3 Ca (1 at 2.97 and 2 at 3.43 Å)"}, "shortest_distances_of_other_pairs_Å": {"Ca–Mg": 3.77}, "lowest_mixture_of_other_formulas": [{"formula": "MgAu", "space_group": "Pm-3m", "share_of_atoms": 0.571, "formation_energy_eV_per_atom": -0.61, "structure_is_from": "the Materials Project"}, {"formula": "CaAu2", "space_group": "Imma", "share_of_atoms": 0.429, "formation_energy_eV_per_atom": -0.763, "structure_is_from": "the Materials Project"}], "energy_above_that_mixture_meV_per_atom": 5}, "structure": {"cell": {"a": 7.003, "c": 5.591}, "sites": [["Ca", "2a", 0, 0, 0], ["Mg", "4d", 0, 0.5, 0.25], ["Au", "8h", 0.2997, 0.2997, 0]], "relaxed_in": "r²SCAN", "before_relaxation": {"source": "a calculated one from the Alexandria database", "space_group": "I4/mmm", "cell": {"a": 7.072, "c": 5.641}, "sites": [["Ca", "2a", 0, 0, 0], ["Mg", "4d", 0, 0.5, 0.25], ["Au", "8h", 0.2994, 0.2994, 0]]}}, "notes_on_the_results": {"notes": ["The relaxed crystal is itself among the listed phases, one from Alexandria.", "No lower state came from starting with parallel spins."]}, "run_times": {"relaxation_and_ground_state": ["The learned potential PET-MAD, first guess at the structure, which DFT may not use (7 atoms): 19 s on 4 vCPUs (AMD EPYC).", "r²SCAN single point, 5 runs (7 atoms): from 7 s (256 k-points, light settings) to 13 s (256 k-points, spin-polarised, light settings) on 4 vCPUs (AMD EPYC), summing to 51 s.", "r²SCAN relaxation (7 atoms, 7×7×7 k-mesh, 5 steps): 12 s on 4 vCPUs (AMD EPYC).", "r²SCAN single point with band energies (7 atoms, 7×7×7 k-mesh, bands at 150 k-points): 18 s on 4 vCPUs (AMD EPYC).", "r²SCAN single point with density of states (7 atoms, 6×6×6 k-mesh, 12×12×12 k-mesh for the density of states): 16 s on 4 vCPUs (AMD EPYC).", "r²SCAN+SOC single point with density of states (7 atoms, 6×6×6 k-mesh, 12×12×12 k-mesh for the density of states): 18 s on 16 vCPUs (AMD EPYC).", "Together these used 13 vCPU-minutes."]}}